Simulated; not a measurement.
{"formula": "HoPt3", "space_group": "Pm-3m", "property": "relaxed structure and ground state", "method": {"name": "BLYP", "program": "our DFT code", "in_general": "The crystal is relaxed with density functional theory in our DFT code, a plane-wave PAW code, using BLYP, a GGA functional, with spin. DFT starts from a learned potential's guess (PET-MAD or PET-OMat) where that lies near the starting structure, and from the starting structure too where the guess goes far. A few collinear magnetic orders are tried wherever a moment survives, and the relaxation keeps the starting symmetry unless such an order lowers it. All this is at 0 K, for perfectly ordered crystals, without zero-point energy, spin–orbit coupling, a Hubbard U or long-range dispersion forces.", "caveats": ["Holding 4f in the core can leave false steps in formation energy against La and Lu, which keep it in the valence. We haven't measured them in BLYP. A frozen 4f shell overstates the lanthanides' contraction. In our r²SCAN tests against measured cells, insulators' volumes were typically 2% too large with Pr or Nd and 1 to 2% too small with Dy to Tm, against 0.5% too large with Y, La or Lu.", "Our PAW files hold the 4f electrons of Ho in the core, as those of a trivalent ion, so its 4f moments and levels are left out unless a method treats that shell by name."]}, "notes": ["Ho is calculated as trivalent, with its 4f electrons held in the core, so their moment and levels are left out. Its PAW file is pslibrary's, regenerated by Quantum ESPRESSO 7.5's atomic code with an added f projector that was set by agreement with VASP.", "Holding 4f in the core can leave false steps in formation energy against La and Lu, which keep it in the valence. We haven't measured them in BLYP. A frozen 4f shell overstates the lanthanides' contraction. In our r²SCAN tests against measured cells, insulators' volumes were typically 2% too large with Pr or Nd and 1 to 2% too small with Dy to Tm, against 0.5% too large with Y, La or Lu."], "values": {"volume_Å3_per_atom": 18.42, "density_g_per_cm3": 16.91, "formation_energy_eV_per_atom": -1.096, "band_gap_eV": 0.0, "magnetic_order_without_4f_moments": "none"}, "structure": {"cell": {"a": 4.192}, "sites": [["Ho", "1a", 0, 0, 0], ["Pt", "3c", 0, 0.5, 0.5]], "relaxed_in": "BLYP", "starting_structure": "a measured one from the Crystallography Open Database", "before_relaxation": {"space_group": "Pm-3m", "cell": {"a": 4.058}, "sites": [["Ho", "1a", 0, 0, 0], ["Pt", "3c", 0, 0.5, 0.5]]}}, "measured": ["Measured at an unlisted temperature: a = 4.058 Å (Moriarty et al., Acta Crystallographica 19, 285, 1965; COD 2310228). The relaxed volume is 10.2% larger."], "notes_on_the_results": {"notes": ["Relaxed HoPt₃: space group Pm-3m, 4 atoms in the primitive cell, 18.42 Å³ per atom, 16.91 g/cm³", "Neighbours: Ho has 12 Pt at 2.96 Å [cuboctahedron]. Pt has 4 Ho at 2.96 Å and 8 Pt at 2.96 Å [cuboctahedron].", "Formation energy: −1.096 eV per atom, from hcp Ho (space group P6_3/mmc) and fcc Pt (space group Fm-3m).", "Magnetism: no moments. No lower state came from starting with parallel or opposed spins. Ho's 4f moment is left out, since its 4f electrons are held in the core.", "Band gap (BLYP): none, so it is a metal. The density of states at the Fermi level, averaged over about 0.1 eV, is 0.81 per eV per atom."]}, "run_times": {"this_calculation": ["Our DFT code, BLYP single point, 11 runs: from 4 s (4 atoms, 128 k-points, spin-polarised) to 49 s (8 atoms, 216 k-points, spin-polarised, light settings) on 4 vCPUs (Intel Xeon), summing to 3.9 min.", "Our DFT code, BLYP relaxation, 2 runs (4 atoms): 16 s (9×9×9 k-mesh, 6 steps) and 25 s (2,916 k-points, 4 steps) on 4 vCPUs (Intel Xeon).", "Our DFT code, BLYP single point with band energies (4 atoms, 686 k-points, bands at 118 k-points): 5 s on 4 vCPUs (Intel Xeon).", "Together these used 19 vCPU-minutes."]}}